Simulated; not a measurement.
{"formula": "BaLaZnAmO5", "space_group": "Fmmm", "property": "magnetic ground state among collinear orders", "method": {"name": "r²SCAN", "program": "dft", "known_error": "On compounds of Ce, Yb and the actinides in our tests, it told rightly whether a magnet has a net moment or is an antiferromagnet in 29 of 41, and gave moments to 30 of 43 that have no magnetic order."}, "notes": ["The moments are spins alone, and a site's is that within a sphere whose radius is about 0.4 of its atom's shortest bond.", "Nearly all the compounds of Am from which the hull is built are copies of like elements' compounds, so a missing competing phase is likelier than usual.", "A partly filled 5f shell has several states in r²SCAN, and a calculation can end in one that is up to 0.1 eV per atom above the lowest, with another gap and another ranking of the magnetic orders. In our tests against measurement, r²SCAN bound trivalent americium too weakly, by about 0.8 eV for each Am atom, and tetravalent by 0.4. So it can make americium divalent where it really isn't.", "The moments on americium are the spins alone, without the orbital moment. In trivalent americium, the usual kind, the orbital moment cancels the spin, so americium may really have no moment.", "r²SCAN puts the filled 5f levels of americium too high and the empty ones too low, so the real gap may be much wider than r²SCAN's, as it was by 1.5 to 2 eV in our tests of three dioxides."], "caution": "Some of these results are doubtful; see the notes after them.", "values": {"magnetic_order": "ferromagnetic", "kind_of_order_is_decided_in_this_method": false, "net_moment_μB_per_formula_unit": 6.0, "magnetisation_T": 0.52, "site_moments_μB": {"Am": 5.35}, "list_of_orders_from_another_structure_or_filling": [{"order": "spins opposed in all of the Am–Am pairs at 3.39 Å, half at 5.02 Å and half at 5.98 Å", "energy_meV_per_magnetic_atom": -36}, {"order": "spins opposed in none of the Am–Am pairs at 3.39 Å, half at 5.02 Å and half at 5.98 Å", "energy_meV_per_magnetic_atom": -34}, {"order": "spins opposed in all of the Am–Am pairs at 3.39 Å, all at 5.02 Å and none at 5.98 Å", "energy_meV_per_magnetic_atom": -6.9}, {"order": "spins opposed in all of the Am–Am pairs at 3.39 Å, all at 5.02 Å and all at 5.98 Å", "energy_meV_per_magnetic_atom": -6.8}, {"order": "parallel spins", "energy_meV_per_magnetic_atom": 0}]}, "structure": {"cell": {"a": 9.594, "b": 9.702, "c": 11.568}, "sites": [["Ba", "8f", 0.25, 0.25, 0.25], ["La", "8h", 0, 0.1751, 0], ["Zn", "8i", 0, 0, 0.2493], ["Am", "8g", 0.3261, 0, 0], ["O", "8e", 0.25, 0.25, 0], ["O", "16m", 0, 0.1433, 0.3667], ["O", "16n", 0.1483, 0, 0.1324]], "relaxed_in": "r²SCAN", "starting_structure": "a guess, made by putting other elements into another crystal's structure, with its cell estimated from like compounds, by learned potentials and a fit to DFT's volumes"}, "ground_state": {"method": "r²SCAN", "program": "dft", "energy_above_hull_meV_per_atom": 22}, "notes_on_the_results": {"notes": ["By their coarse meshes of k-points, the list's energies can be several meV off.", "The magnetic order is undecided, since an order that lay near or below parallel spins in rougher runs has no final run on this structure. The values are for the lowest that has one. The pairs that O bridges at over 140° are Am–O–Am at 5.07 Å (180°).", "This is the lowest state found from ten collinear starts. The list's distances and energies, per Am, are from rougher runs with fewer k-points, on the structure to which parallel spins first relaxed. The list leaves out further states, from −4.5 up.", "The runs that ranked the magnetic orders may have filled the f orbitals differently, so the final runs' difference in energy isn't given.", "Parallel spins gain 55 meV per Am by a distortion that changes the crystal's symmetry, to which an opposed order led. Much of that gain may come from another filling of the f orbitals, and not from the atoms' moves.", "A distortion to a lower symmetry shifts atoms by up to 0.09 Å, which is averaged out in the structure that is given. Before that averaging, half of Am has 8 O at 2.29 to 2.73 Å and half has 8 O at 2.27 to 2.74 Å.", "Another order, which lay 6.9 meV per Am below parallel spins in the rougher runs, has no final run on this state's structure.", "The list is from before parallel spins gained 55 meV per Am, so its differences hold much of that gain, and aren't couplings of the spins.", "A further run with spin–orbit coupling isn't counted, since we couldn't show that it has the same state of the electrons.", "The bands are those of the cell of 36 atoms that gives the energy. It is made of copies or near copies of a smaller one, of 18 atoms, but a fresh run in that ended 0.4 meV per atom higher, with a gap of 0.34 eV on its own k-mesh. Such a difference can come from another state of the electrons, from a slight distortion that is lost, or from the k-mesh.", "A further start on the same structure and k-points, with the DFT code's light search for a lower state, ended at the same energy. That search tries few states, and is no full test of this one's stability, so there may be a lower one, with other bands."]}}